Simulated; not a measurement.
{"formula": "V12Rh3Pt", "space_group": "Pmmm", "property": "electric field gradients and quadrupole couplings", "method": {"name": "r²SCAN", "program": "dft", "known_error": "These runs use's own PAW data, which differ from the ground state's."}, "notes": ["The gradients are for atoms at rest. Vzz is the tensor's principal value of largest size. A coupling is the size of eQVzz/h, for the isotope's tabulated quadrupole moment Q (Stone, IAEA, INDC(NDS)-0833, 2021). A site's number counts its element's sites in the structure's order.", "Spin–orbit coupling is left out, which can move the gradients at and beside Pt. In our tests it moved some heavy elements' by next to nothing, and Bi's in Bi₂Se₃ by over half.", "We haven't compared a gradient at Pt with measurement, so the known error doesn't cover it."], "caution": "Some of these results are doubtful; see the notes after them.", "values": {"sites": {"V1": {"Vzz_1e21_V_per_m2": 1.27, "asymmetry": 0.19, "isotope": "51V", "quadrupole_coupling_size_MHz": 1.59, "highest_NQR_line_MHz": 0.34}, "V2": {"Vzz_1e21_V_per_m2": 0.83, "asymmetry": 0.37, "isotope": "51V", "quadrupole_coupling_size_MHz": 1.04, "highest_NQR_line_MHz": 0.22}, "V3": {"Vzz_1e21_V_per_m2": 1.41, "asymmetry": 0.01, "isotope": "51V", "quadrupole_coupling_size_MHz": 1.77, "highest_NQR_line_MHz": 0.379}, "V4": {"Vzz_1e21_V_per_m2": 0.74, "asymmetry": 0.71, "isotope": "51V", "quadrupole_coupling_size_MHz": 0.929, "highest_NQR_line_MHz": 0.188}, "V5": {"Vzz_1e21_V_per_m2": 1.08, "asymmetry": 0.26, "isotope": "51V", "quadrupole_coupling_size_MHz": 1.36, "highest_NQR_line_MHz": 0.289}, "Rh1": {"Vzz_1e21_V_per_m2": -0.17, "asymmetry": 0.58}, "Rh2": {"Vzz_1e21_V_per_m2": 0.02}, "Pt": {"Vzz_1e21_V_per_m2": -0.27, "asymmetry": 0.65, "Vzz_axis": "along b"}}}, "structure": {"cell": {"a": 4.756, "b": 4.756, "c": 9.511}, "sites": [["V", "2m", 0, 0.2501, 0], ["V", "2n", 0, 0.2481, 0.5], ["V", "2s", 0.5, 0, 0.1246], ["V", "2s", 0.5, 0, 0.3738], ["V", "4x", 0.2492, 0.5, 0.2483], ["Rh", "1f", 0.5, 0.5, 0], ["Rh", "2q", 0, 0, 0.2499], ["Pt", "1h", 0.5, 0.5, 0.5]], "relaxed_in": "r²SCAN", "starting_structure": "a guess, made by putting other elements into another crystal's structure, and relaxing or resizing it with learned potentials"}, "ground_state": {"method": "r²SCAN", "program": "dft", "energy_above_hull_meV_per_atom": 2, "magnetic_order": "none"}, "notes_on_the_results": {"notes": ["At Pt, a coarser mesh of k-points changes the gradient by 18%.", "By Löwdin's projections in the DFT code, Pt's d orbitals hold 8.76 electrons, and dxy + dx²−y² − (dxz + dyz)/2 − dz² is 0.00, with z along the axis of Vzz. These counts move charge from anions to cations, so they compare only between sites with like neighbours, and to about 0.03 electron. A positive imbalance makes Vzz more positive, but uneven p orbitals, which aren't counted, often outweigh it.", "The gradient at Pt is what is left of large parts that cancel.", "At V1, V2, V3, V4, V5, Rh1 and Rh2, a coarser mesh of k-points may change the gradient by up to a quarter, or by 0.04 × 10²¹ V/m² where it is small.", "At Rh2 the asymmetry comes out as 0.26. Only Vzz is given as a value, and it shows only that the gradient is near zero, since in a metal so small a one may be mostly the k-mesh's noise."]}, "run_times": {"this_property": ["r²SCAN single point with electric field gradients (16 atoms, 900 k-points): 82 s on 4 vCPUs (Intel Xeon).", "r²SCAN single point with electric field gradients on a coarser k-mesh as a check (16 atoms, 448 k-points): 2.2 min on 4 vCPUs (Intel Xeon).", "r²SCAN single point (16 atoms, 448 k-points): 24 s on 16 vCPUs (AMD EPYC).", "Together these used 21 vCPU-minutes."]}}